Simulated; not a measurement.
{"formula": "C44H32O2P2", "space_group": "C2", "property": "relaxed structure and formation energy", "method": {"name": "r²SCAN+rVV10", "program": "dft", "known_error": "On molecular and organic crystals with hydrogen in our tests, none with a Hubbard U, it put 14 formation energies 0.1 eV per atom below their measured enthalpies, and made volumes 5% too small, on average. Its competing phases and elements may have used any of our builds. Put on one zero, their energies agreed within 0.13 meV per atom in nine of ten, but about one magnetic run in fifty ended in another state."}, "notes": ["The hull is built from a list of measured and predicted phases of these elements, in the same method. Most of those were relaxed by a learned potential and then loosely by DFT, which in a few left the potential's cell as it was.", "The formation energy leaves out zero-point energy, which matters with so much hydrogen.", "The cohesive energy is relative to free atoms, and not to free molecules.", "An organic compound can lie far above the hull and still keep, since its bonds change only over high barriers.", "The groups are judged by their atoms' distances, and leave out bonds to metals.", "A label such as C1 counts that element's sites, in the structure's order.", "The formation energy is relative to graphite, H₂ molecules, black P (measured enthalpies usually start from red P or else from white P, which lies higher) and O₂ molecules.", "Our list of phases has no other structure of this formula, so none was compared.", "In a crystal of molecules, the gap in r²SCAN+rVV10 was typically 35 to 45% narrower than by G₀W₀ in our tests."], "structure": {"cell": {"a": 17.994, "b": 9.967, "c": 12.124, "beta": 131.14}, "sites": [["C", "4c", 0.0121, 0, 0.1727], ["C", "4c", 0.022, 0.367, 0.1512], ["C", "4c", 0.023, 0.795, 0.2883], ["C", "4c", 0.035, 0.4607, 0.0811], ["C", "4c", 0.0448, 0.8449, 0.7023], ["C", "4c", 0.0528, 0.8734, 0.2282], ["C", "4c", 0.0582, 0.0491, 0.8218], ["C", "4c", 0.0847, 0.9722, 0.7559], ["C", "4c", 0.0883, 0.3564, 0.3049], ["C", "4c", 0.1191, 0.545, 0.1657], ["C", "4c", 0.1319, 0.5616, 0.621], ["C", "4c", 0.1375, 0.6409, 0.1001], ["C", "4c", 0.1367, 0.5157, 0.734], ["C", "4c", 0.1706, 0.4365, 0.3883], ["C", "4c", 0.189, 0.5311, 0.3217], ["C", "4c", 0.2011, 0.6539, 0.6511], ["C", "4c", 0.2089, 0.2027, 0.6622], ["C", "4c", 0.211, 0.5601, 0.8765], ["C", "4c", 0.2187, 0.1519, 0.0925], ["C", "4c", 0.2211, 0.7187, 0.1843], ["C", "4c", 0.2253, 0.2, 0.2068], ["C", "4c", 0.2248, 0.1109, 0.595], ["H", "4c", 0.0345, 0.0602, 0.1243], ["H", "4c", 0.0527, 0.6947, 0.3273], ["H", "4c", 0.067, 0.7851, 0.6537], ["H", "4c", 0.0751, 0.2813, 0.355], ["H", "4c", 0.0745, 0.526, 0.5099], ["H", "4c", 0.0842, 0.6535, 0.9821], ["H", "4c", 0.0839, 0.4428, 0.7127], ["H", "4c", 0.1064, 0.8351, 0.2222], ["H", "4c", 0.137, 0.0112, 0.7473], ["H", "4c", 0.1425, 0.2635, 0.5984], ["H", "4c", 0.172, 0.2719, 0.1849], ["H", "4c", 0.1713, 0.0965, 0.4771], ["H", "4c", 0.1983, 0.6912, 0.5645], ["H", "4c", 0.2236, 0.4262, 0.5066], ["H", "4c", 0.2146, 0.5213, 0.9637], ["H", "4c", 0.2337, 0.793, 0.1329], ["P", "4c", 0.1208, 0.2092, 0.9039], ["O", "4c", 0.053, 0.2778, 0.9369]], "relaxed_in": "r²SCAN+rVV10", "before_relaxation": {"source": "a measured one from the Crystallography Open Database", "space_group": "C2", "cell": {"a": 18.356, "b": 10.118, "c": 12.389, "beta": 131.49}, "sites": [["C", "4c", 0.0105, 0, 0.1674], ["C", "4c", 0.0212, 0.3635, 0.1486], ["C", "4c", 0.0229, 0.8001, 0.286], ["C", "4c", 0.0344, 0.4543, 0.0808], ["C", "4c", 0.0411, 0.85, 0.7033], ["C", "4c", 0.0512, 0.8738, 0.2256], ["C", "4c", 0.0561, 0.0494, 0.8246], ["C", "4c", 0.079, 0.9742, 0.7569], ["C", "4c", 0.0863, 0.3537, 0.3007], ["C", "4c", 0.1179, 0.5386, 0.1646], ["C", "4c", 0.1332, 0.5626, 0.6273], ["C", "4c", 0.1367, 0.6317, 0.1013], ["C", "4c", 0.1403, 0.5153, 0.7385], ["C", "4c", 0.1666, 0.4328, 0.3825], ["C", "4c", 0.1858, 0.5255, 0.3188], ["C", "4c", 0.1995, 0.6537, 0.6556], ["C", "4c", 0.2131, 0.1936, 0.6635], ["C", "4c", 0.2148, 0.5598, 0.8785], ["C", "4c", 0.2174, 0.1507, 0.0912], ["C", "4c", 0.2192, 0.7092, 0.185], ["C", "4c", 0.2264, 0.1983, 0.2049], ["C", "4c", 0.2292, 0.1058, 0.5985], ["H", "4c", 0.0285, 0.0501, 0.1234], ["H", "4c", 0.0483, 0.7136, 0.3205], ["H", "4c", 0.0592, 0.7998, 0.6595], ["H", "4c", 0.0742, 0.2926, 0.3454], ["H", "4c", 0.0827, 0.5323, 0.5316], ["H", "4c", 0.092, 0.6414, 0.9996], ["H", "4c", 0.0945, 0.4527, 0.7196], ["H", "4c", 0.0984, 0.8396, 0.2233], ["H", "4c", 0.1223, 0.0097, 0.7472], ["H", "4c", 0.1554, 0.2454, 0.6064], ["H", "4c", 0.1813, 0.2618, 0.1869], ["H", "4c", 0.1832, 0.0978, 0.4966], ["H", "4c", 0.1945, 0.6865, 0.5791], ["H", "4c", 0.2105, 0.4254, 0.4845], ["H", "4c", 0.2193, 0.5272, 0.9546], ["H", "4c", 0.2305, 0.7728, 0.1411], ["P", "4c", 0.1192, 0.2069, 0.9051], ["O", "4c", 0.054, 0.2752, 0.939]]}}, "values": {"formation_energy_eV_per_atom": -0.015, "energy_above_hull_meV_per_atom": 193, "cohesive_energy_eV_per_atom": 5.35, "band_gap_eV": 3.02, "gap_is_direct": false, "least_direct_gap_eV": 3.04, "density_g_per_cm3": 1.33, "volume_Å3_per_atom": 10.23, "magnetic_order": "none", "covalent_groups_of_non_metals_per_formula_unit": {"C44H32O2P2": 1}, "dimensions_of_bonding": 0, "is_polar": true, "nearest_neighbours_Å": {"C–H": 1.08, "C–O": 1.36, "C–C": 1.37, "P–O": 1.66}, "neighbours": {"C1, C3, C5, C6, C8, C9, C11, C12, C13, C14, C16, C17, C18, C20, C21 and C22": "1 H at 1.08 to 1.09 Å and 2 C at 1.37 to 1.42 Å (C–C–C 120 to 121°)", "C2": "1 O at 1.36 Å and 2 C at 1.38 and 1.41 Å", "C4, C10 and C15": "3 C at 1.38 to 1.48 Å", "C7 and C19": "2 C at 1.40 Å (119 to 120° apart) and 1 P at 1.83 Å", "H1, H2, H3, H4, H5, H6, H7, H8, H9, H10, H11, H12, H13, H14, H15 and H16": "1 C at 1.08 to 1.09 Å", "P": "1 O at 1.66 Å and 2 C at 1.83 Å", "O": "1 C at 1.36 Å and 1 P at 1.66 Å (C–O–P 126°)"}, "lowest_mixture_of_other_formulas": [{"formula": "C", "share_of_atoms": 0.442}, {"formula": "CH4", "space_group": "I-43m", "share_of_atoms": 0.375, "formation_energy_eV_per_atom": -0.258, "structure_is_from": "the Materials Project"}, {"formula": "C4H12P2O3", "space_group": "C2/c", "share_of_atoms": 0.175, "formation_energy_eV_per_atom": -0.635, "structure_is_from": "OQMD"}, {"formula": "P", "share_of_atoms": 0.008}], "energy_above_that_mixture_meV_per_atom": 193}, "measured": ["Measured at 140 K: a = 18.356 Å, b = 10.118 Å, c = 12.389 Å and β = 131.49° (Dyson et al., Organometallics, 2005; COD 4061708). The relaxed volume is 5.0% smaller. In the measured cell, the relaxed fractional coordinates put every atom but H within 0.13 Å of its measured place, and every H within 0.27 Å. A measured place of H is often rough, above all where it was found with X-rays, which hardly see H and put it too near the atom that it is bonded to."], "notes_on_the_results": {"notes": ["DFT reaches this structure both by itself and after a learned potential has taken the relaxation's first steps. No distortion of lower symmetry was looked for, except any that an order of spins or orbitals brings, so the crystal may be unstable against one.", "The strongest bonds, judged by their lengths, form separate C₄₄H₃₂P₂O₂ groups, and the shortest contact between those is H–H at 2.28 Å. Between atoms other than H it is C–C at 3.55 Å.", "No moments survive from a start with parallel spins.", "The band gap is indirect, from the zone-boundary point k = (1, 0, 0) to the zone-boundary point k = (0.5, 0.5, −0.5). The least direct gap lies at the zone-boundary point k = (1, 0, 0). Here k is in the reciprocal axes of the conventional cell."]}, "run_times": {"relaxation_and_ground_state": ["The learned potential PET-MAD, first guess at the structure, which DFT may not use (80 atoms): 72 s on 4 vCPUs (AMD EPYC).", "r²SCAN+rVV10 single point, 2 runs (80 atoms, 16 k-points, spin-polarised): 29 to 36 s each on 16 vCPUs.", "r²SCAN+rVV10 relaxation, 4 runs (80 atoms): from 16 s (2×2×2 k-mesh, 5 steps) to 69 s (16 k-points, 12 steps) on 16 vCPUs, summing to 3.0 min.", "r²SCAN+rVV10 single point with band energies, 2 runs (80 atoms, 16 k-points): 28 s (bands at 28 k-points) and 44 s (bands at 53 k-points) on 16 vCPUs (AMD EPYC).", "Together these used 89 vCPU-minutes."]}}